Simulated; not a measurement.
{"material": "amorphous La₀.₉Zr₀.₁O₁.₅₅ on InGaAs₂", "family": "amorphous insulators on silicon, germanium and other cubic channels", "design": {"channel": "InGaAs2", "host": "La", "guest": "Zr", "share": 0.1, "nitrogen": 0}, "what": "one cell of amorphous La₀.₉Zr₀.₁O₁.₅₅", "formula": "La32Zr4O56", "method": "Quenched from the melt with the learned potential PET-MAD, which also gave the vibrations, and relaxed with its cell in r²SCAN (our DFT code). The gap with vibrations is from one snapshot, so its difference from the gap at rest is noisy. A gap is at Γ. It passes over one filled level for every 20 anions, and up to as many empty ones that are spread over fewer than ten atoms. The optical permittivity is from r²SCAN in VASP.", "check_against_measurements": {"summary": "This method failed its check, against internal photoemission from one group on 12 channels and photoemission from seven groups on silicon. Between channels, a change in the insulator's conduction edge over the channel's valence edge was 0.68 eV off (root mean square), where 0.5 was allowed and predicting no change gives 0.70. A change of insulator was 0.69 eV off for electrons, against 0.64, and 0.87 for holes, against 0.92. Without silica, both were about twice as far off as predicting no change. Against internal photoemission, the conduction edges of insulators other than silica lay 0.5 eV too low on silicon, on average, and 0.5 eV too high on germanium. Barriers for holes were 0.7 eV too high on average, and Al₂O₃'s and HfO₂'s on silicon 0.9 to 2.3 eV too high. Nine of the alloy channels weren't compared, SiGe among them. The channel's gap, which the barrier for electrons subtracts, is unchecked, as are the density, the permittivity and the bonds.", "properties": {}}, "caveats": ["By our own rule, a cell is partly crystallised if its cations' strongest Bragg peak is over half a perfect crystal's. Glassy ones have 0.15 to 0.4 of it, and some lie between.", "The hybrid's gaps of these glasses can miss those of real films by about 2 eV either way. Silica's is 9.9 eV against a measured 8.9 (Afanas'ev and Stesmans, 2000)."], "quench_ps": 13.8, "partly_crystallised": true, "density_g_cm3": 6.389, "optical_permittivity_zz": 4.45, "gap_ev": {"r2scan": 4.103, "hse06": 5.111, "dielectric_dependent_pbe0": 5.634, "dielectric_dependent_pbe0_with_vibrations": 5.394}, "cations": {"La": {"anions_around": 6.844, "median_bond_angstrom": 2.487}, "Zr": {"anions_around": 6.0, "median_bond_angstrom": 2.127}}, "largest_force_left_ev_angstrom": 0.028, "structure_from_learned_potential": {"lattice_angstrom": [[11.45, 0.0, 0.0], [0.0, 11.45, 0.0], [0.0, 0.0, 11.45]], "sites_fractional": [["O", 0.3281, 0.9218, 0.4102], ["La", 0.6184, 0.5794, 0.3233], ["O", 0.1058, 0.9527, 0.2257], ["O", 0.6865, 0.3249, 0.3592], ["La", 0.1611, 0.3026, 0.8047], ["Zr", 0.4995, 0.8408, 0.4183], ["O", 0.3502, 0.2407, 0.8573], ["O", 0.964, 0.1735, 0.8221], ["La", 0.1291, 0.8513, 0.7432], ["Zr", 0.477, 0.8034, 0.1252], ["La", 0.3074, 0.0403, 0.909], ["La", 0.6734, 0.0598, 0.6594], ["O", 0.8358, 0.13, 0.5255], ["O", 0.0875, 0.5555, 0.4563], ["La", 0.3642, 0.5844, 0.5875], ["La", 0.6469, 0.0984, 0.3384], ["O", 0.7028, 0.1731, 0.1531], ["La", 0.15, 0.7917, 0.413], ["O", 0.5665, 0.5133, 0.5271], ["O", 0.5366, 0.3841, 0.9288], ["O", 0.4971, 0.4493, 0.2039], ["O", 0.6912, 0.8439, 0.7091], ["La", 0.015, 0.1032, 0.632], ["O", 0.775, 0.4369, 0.0183], ["O", 0.762, 0.4233, 0.7049], ["La", 0.2863, 0.6052, 0.8864], ["La", 0.3118, 0.5469, 0.2227], ["O", 0.2253, 0.3339, 0.2331], ["O", 0.349, 0.2839, 0.5815], ["Zr", 0.1095, 0.3366, 0.0993], ["O", 0.2436, 0.4471, 0.0206], ["La", 0.1346, 0.8078, 0.0857], ["La", 0.5017, 0.3003, 0.7465], ["O", 0.1104, 0.9453, 0.9378], ["La", 0.3171, 0.0459, 0.2419], ["O", 0.631, 0.7029, 0.1421], ["O", 0.0292, 0.9306, 0.4927], ["La", 0.1609, 0.349, 0.4508], ["O", 0.139, 0.6643, 0.2417], ["O", 0.8156, 0.9697, 0.3271], ["O", 0.0184, 0.3866, 0.9298], ["O", 0.4256, 0.1148, 0.0686], ["La", 0.8325, 0.8284, 0.8619], ["La", 0.8045, 0.3329, 0.5227], ["O", 0.9412, 0.3903, 0.374], ["O", 0.3015, 0.8138, 0.8451], ["O", 0.6691, 0.1762, 0.8307], ["O", 0.07, 0.6711, 0.8483], ["O", 0.8089, 0.5693, 0.2563], ["La", 0.3507, 0.0814, 0.5601], ["O", 0.4017, 0.6524, 0.054], ["La", 0.9345, 0.5684, 0.9845], ["La", 0.99, 0.0748, 0.334], ["O", 0.145, 0.1476, 0.4528], ["O", 0.8058, 0.9696, 0.0015], ["O", 0.439, 0.1553, 0.3585], ["O", 0.4392, 0.7101, 0.2981], ["O", 0.0362, 0.3373, 0.6262], ["O", 0.8681, 0.6616, 0.6098], ["La", 0.9829, 0.0817, 0.9988], ["La", 0.4836, 0.3391, 0.4245], ["O", 0.9299, 0.9258, 0.7149], ["O", 0.9416, 0.7392, 0.3586], ["La", 0.6018, 0.5621, 0.9874], ["La", 0.8426, 0.8405, 0.5166], ["La", 0.8177, 0.3156, 0.8583], ["La", 0.4039, 0.3124, 0.0573], ["O", 0.3207, 0.8923, 0.1075], ["La", 0.04, 0.5612, 0.6533], ["O", 0.1697, 0.1941, 0.0026], ["O", 0.9333, 0.756, 0.0635], ["O", 0.4679, 0.0368, 0.7386], ["La", 0.6249, 0.0673, 0.0057], ["O", 0.1867, 0.7138, 0.6039], ["O", 0.5668, 0.9858, 0.4981], ["La", 0.7996, 0.8029, 0.2094], ["O", 0.5451, 0.874, 0.9742], ["O", 0.0079, 0.4756, 0.1566], ["O", 0.6664, 0.7619, 0.4067], ["O", 0.9809, 0.2184, 0.1611], ["O", 0.4566, 0.7627, 0.5714], ["La", 0.8121, 0.3476, 0.1992], ["O", 0.2029, 0.0546, 0.7138], ["O", 0.757, 0.6386, 0.8732], ["La", 0.4909, 0.8302, 0.7714], ["O", 0.6047, 0.2321, 0.5759], ["O", 0.2337, 0.4869, 0.7285], ["Zr", 0.9821, 0.5668, 0.3132], ["O", 0.4829, 0.6116, 0.7862], ["O", 0.534, 0.9333, 0.246], ["La", 0.6816, 0.6096, 0.672], ["O", 0.329, 0.4822, 0.4174]]}, "structure_after_r2scan": {"lattice_angstrom": [[10.818, -0.113, -0.085], [-0.113, 12.121, 0.279], [-0.085, 0.279, 11.318]], "sites_fractional": [["O", 0.3225, 0.932, 0.3923], ["La", 0.6159, 0.5828, 0.3493], ["O", 0.0947, 0.971, 0.2012], ["O", 0.689, 0.2888, 0.3522], ["La", 0.1387, 0.3085, 0.8223], ["Zr", 0.4929, 0.8428, 0.3819], ["O", 0.3419, 0.2387, 0.8353], ["O", 0.9587, 0.1807, 0.8417], ["La", 0.0929, 0.8415, 0.7479], ["Zr", 0.4832, 0.8134, 0.0915], ["La", 0.3227, 0.0231, 0.883], ["La", 0.6636, 0.0487, 0.6978], ["O", 0.8249, 0.1263, 0.5316], ["O", 0.125, 0.5489, 0.4612], ["La", 0.335, 0.5567, 0.5664], ["La", 0.656, 0.0934, 0.3851], ["O", 0.7947, 0.2016, 0.081], ["La", 0.1635, 0.7871, 0.4339], ["O", 0.6102, 0.4665, 0.5381], ["O", 0.5561, 0.4071, 0.8825], ["O", 0.5226, 0.4576, 0.1804], ["O", 0.658, 0.7966, 0.7106], ["La", 0.0027, 0.0991, 0.6582], ["O", 0.7735, 0.4429, 0.0403], ["O", 0.8232, 0.4363, 0.7192], ["La", 0.2787, 0.6103, 0.866], ["La", 0.309, 0.5596, 0.2054], ["O", 0.2736, 0.3446, 0.2463], ["O", 0.3382, 0.3184, 0.5444], ["Zr", 0.1286, 0.3365, 0.1249], ["O", 0.257, 0.4465, 0.0168], ["La", 0.1358, 0.8207, 0.0793], ["La", 0.4907, 0.3092, 0.7116], ["O", 0.099, 0.9556, 0.9301], ["La", 0.3161, 0.0583, 0.2135], ["O", 0.6519, 0.7379, 0.0878], ["O", 0.0306, 0.9152, 0.5254], ["La", 0.1301, 0.3335, 0.4429], ["O", 0.1479, 0.6841, 0.2473], ["O", 0.8127, 0.9669, 0.3413], ["O", 0.0111, 0.373, 0.9758], ["O", 0.4439, 0.136, 0.0683], ["La", 0.7681, 0.8243, 0.9006], ["La", 0.7915, 0.3305, 0.544], ["O", 0.9179, 0.4314, 0.4123], ["O", 0.2899, 0.8166, 0.8367], ["O", 0.6464, 0.1729, 0.8431], ["O", 0.0661, 0.6537, 0.8519], ["O", 0.8125, 0.5797, 0.2465], ["La", 0.342, 0.0857, 0.5435], ["O", 0.3978, 0.6696, 0.0352], ["La", 0.9402, 0.57, 0.0025], ["La", 0.0001, 0.0532, 0.3568], ["O", 0.1446, 0.1432, 0.473], ["O", 0.8156, 0.9578, 0.049], ["O", 0.4401, 0.1461, 0.355], ["O", 0.4523, 0.726, 0.2569], ["O", 0.0275, 0.3059, 0.6219], ["O", 0.8618, 0.6698, 0.6198], ["La", 0.9844, 0.0859, 0.0266], ["La", 0.4705, 0.3348, 0.375], ["O", 0.8683, 0.9395, 0.7338], ["O", 0.9495, 0.7378, 0.3744], ["La", 0.6039, 0.5569, 0.0165], ["La", 0.8156, 0.8392, 0.5369], ["La", 0.7951, 0.3138, 0.8949], ["La", 0.4163, 0.3162, 0.0222], ["O", 0.3293, 0.9137, 0.0812], ["La", 0.016, 0.549, 0.6536], ["O", 0.1849, 0.2011, 0.042], ["O", 0.9334, 0.751, 0.0602], ["O", 0.4523, 0.0137, 0.7173], ["La", 0.6406, 0.0672, 0.0438], ["O", 0.1814, 0.7089, 0.6262], ["O", 0.5749, 0.9477, 0.507], ["La", 0.8071, 0.8109, 0.2168], ["O", 0.5593, 0.9098, 0.9452], ["O", 0.0465, 0.4813, 0.1906], ["O", 0.6648, 0.7578, 0.3956], ["O", 0.0192, 0.2437, 0.2466], ["O", 0.4097, 0.7376, 0.5034], ["La", 0.8302, 0.3544, 0.2157], ["O", 0.1987, 0.028, 0.704], ["O", 0.7613, 0.6318, 0.8885], ["La", 0.4508, 0.8155, 0.6921], ["O", 0.5824, 0.1981, 0.5769], ["O", 0.2098, 0.4748, 0.7315], ["Zr", 0.9885, 0.5823, 0.3241], ["O", 0.4528, 0.6173, 0.7375], ["O", 0.5481, 0.9375, 0.2227], ["La", 0.6804, 0.5893, 0.7012], ["O", 0.4022, 0.5205, 0.3828]]}, "run_times": ["r²SCAN and HSE06 on the channel's crystal in our DFT code (8 atoms): 279 s on 16 vCPUs (AMD EPYC).", "melt, quench and vibrations of the glass with PET-MAD, 6 runs (92 atoms): 1,346 to 2,226 s each on 4 vCPUs (AMD EPYC).", "r²SCAN relaxation of the glass in our DFT code, 6 runs (92 atoms): 296 to 988 s each on 16 vCPUs (AMD EPYC, Intel Xeon).", "levels of the glass in our DFT code, once with HSE06 and twice with dielectric-dependent PBE0, 6 runs (92 atoms): 270 to 587 s each on 16 vCPUs (AMD EPYC, Intel Xeon).", "melt and quench of the insulator on the channel with PET-MAD, 10 runs (225 atoms): 400 to 826 s each on 16 vCPUs (AMD EPYC, Intel Xeon).", "r²SCAN relaxation of the stack in our DFT code, 10 runs (225 atoms): 373 to 1,579 s each on 16 vCPUs (Intel Xeon)."]}